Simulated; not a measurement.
{"material": "amorphous Si₈₇Ge₇Al₆ oxide", "family": "silicate glasses and oxynitrides", "design": {"base": "Si", "second": "Al", "second_percent": 6, "third": "Ge", "third_percent": 7, "fourth": null, "fourth_percent": 0, "nitrogen": 0}, "nominal_atomic_percent": {"Al": 2.02, "Ge": 2.36, "O": 66.33, "Si": 29.29}, "method": "The learned potential PET-MAD-S 1.6 cooled 6 melts of about 100 atoms (starting temperature 4400 to 4500 K) at 98 to 99 K/ps, with its pressure corrected to DFT's, to 45% of their starting temperature, and then to 300 K in a few ps. r²SCAN+rVV10 then relaxed each glass's atoms and volume at 0 K. Springs kept the hot anions from pairing. So fast a quench leaves more disorder than a real glass has, and the composition may really crystallise or unmix. VASP then calculated the cells in r²SCAN+rVV10 at one k-point, without spin. A cell counts as relaxed if no force is over 0.15 eV/Å. A learned potential proposes how the ions follow a strain or a field, and directions in which it slides are pinned. That can leave one cell's modulus a fifth too high. The moduli are Voigt's averages, an upper bound. Neighbours are counted within 1.32 times the cation's usual distance to its three nearest anions, and their means are over the cations. The mean bond length averages each kind of bond's median. The formation energy is from the elements' crystals and molecules, whose runs had their own cutoff and k-meshes, with no correction. The electrons' responses are plain r²SCAN's. The spectrum is of independent electrons on a finer mesh, with the empty bands raised by HSE06's shift. Tauc's line is fitted where α is 30,000 to 200,000 per cm, and no gap is given where it ends well below the cells' lowest transitions. The index is at 633 nm, from ε∞ in a finite field, with that spectrum's dispersion.", "check_against_measurements": {"summary": "Against measurements on dense films and bulk glasses of oxides and oxynitrides, this method's mean error, and its root-mean-square error in a change, were: density 1% low and 5% (45 cases); Young's modulus 18% low and 21% (29 cases); index 1% high and 3% (34 cases); dielectric constant κ 3% low and 37% (76 cases); Tauc gap 13% low and 23% (31 cases, and 1 with no value). Over amorphous materials of all sorts, they were 1% high and 2% for 50 bond lengths, and 1% high and 13% for 53 coordination numbers. No formation energy or thermal conductivity was compared.", "properties": {"density": {"bar": "met", "least_change_taken_as_resolved": "12%"}, "Young's modulus": {"bar": "missed, with an error in a change of 21% (23% among films), against a bar of 11% and 64% for predicting no change", "least_change_taken_as_resolved": "26%"}, "refractive index": {"bar": "missed, with an error in a change of 4.1% among films, against a bar of 3.5% and 19% for predicting no change", "least_change_taken_as_resolved": "7%"}, "dielectric constant κ": {"bar": "missed, with an error in a change of 37% (45% among films), against a bar of 15% and 90% for predicting no change", "least_change_taken_as_resolved": "45%"}, "Tauc gap": {"bar": "missed, with an error in a change of 23%, against a bar of 9% and 39% for predicting no change", "least_change_taken_as_resolved": "26%"}, "mean bond length": {"bar": "missed, with an error in a change of 2.7% among films, against a bar of 2% and 22% for predicting no change", "least_change_taken_as_resolved": "4%"}, "mean coordination number": {"bar": "missed, with an error in a change of 13% (15% among films), against a bar of 10% and 69% for predicting no change", "least_change_taken_as_resolved": "17%"}}}, "density_g_per_cm3": {"mean": 2.296, "standard_error": 0.058, "cells": 6}, "youngs_modulus_gpa": {"mean": 67.204, "standard_error": 2.644, "cells": 6}, "refractive_index": {"mean": 1.455, "standard_error": 0.012, "cells": 4}, "static_dielectric_constant": {"mean": 3.77, "standard_error": 0.128, "cells": 4}, "tauc_gap_ev": {"mean": 6.71, "standard_error": 0.29, "cells": 4}, "mean_coordination": {"mean": 4.0, "standard_error": 0.008, "cells": 6}, "mean_bond_length_angstrom": {"mean": 1.635, "standard_error": 0.001, "cells": 6}, "formation_energy_ev_per_atom": {"mean": -2.887, "standard_error": 0.006, "cells": 6}, "reuss_lower_bound_on_youngs_modulus_gpa": 61.969, "neighbours": {"Al": {"O": {"number": 3.917, "median_distance_angstrom": 1.736}}, "Ge": {"O": {"number": 4.071, "median_distance_angstrom": 1.742}}, "O": {"Al": {"number": 0.119, "median_distance_angstrom": 1.736}, "Ge": {"number": 0.144, "median_distance_angstrom": 1.742}, "Si": {"number": 1.768, "median_distance_angstrom": 1.619}}, "Si": {"O": {"number": 4.0, "median_distance_angstrom": 1.619}}}, "spectrum": {"note": "Near and below the gap it includes the defect states that so fast a quench leaves.", "photon_energy_ev": [5.7, 6.2, 6.7, 7.2, 7.7, 8.2, 8.7, 9.2, 9.7], "epsilon_2": [0.015, 0.016, 0.029, 0.037, 0.093, 0.189, 0.348, 0.435, 0.596]}, "notes_on_the_results": {"remarks": ["HSE06's highest filled and lowest empty levels at Γ, which may be a defect's, lie 6.71, 6.20, 4.65, 6.43 eV apart in the cells. It puts the six levels on each side of the gap 1.20 eV further apart, on average, than r²SCAN does.", "Tauc's line is fitted to the cells' mean r²SCAN spectrum of independent electrons, raised by that much, where α is 30,000 to 200,000 cm⁻¹. α first reaches 10,000 cm⁻¹ at 7.30 eV and 100,000 cm⁻¹ at 8.80 eV.", "The cells' own indices are 1.448, 1.474, 1.473, 1.424, and those cells' mean density is 2.224 g/cm³."]}, "run_times": ["melt and quench on the learned potential PET-MAD-S 1.6 (with VASP's single points, to correct its pressure), 6 runs (98 to 101 atoms): 3,174 to 8,170 s each on 4 vCPUs (AMD EPYC, Intel Xeon).", "r²SCAN+rVV10 relaxation in VASP, 6 runs (98 to 101 atoms): 516 to 786 s each on 16 vCPUs (AMD EPYC, Intel Xeon).", "r²SCAN response to a field in VASP, 4 runs (98 to 101 atoms): 1,620 to 2,289 s each on 16 vCPUs (AMD EPYC).", "r²SCAN response to a field in VASP (again, by damped steps, as the Born charges had missed their sum rule), 4 runs (98 to 101 atoms): 1,505 to 3,123 s each on 16 vCPUs (AMD EPYC, Intel Xeon).", "r²SCAN+rVV10 force constants in VASP, 4 runs (98 to 101 atoms): 1,003 to 2,159 s each on 16 vCPUs (AMD EPYC, Intel Xeon).", "r²SCAN+rVV10 elastic constants in VASP, 6 runs (98 to 101 atoms): 1,408 to 2,222 s each on 16 vCPUs (AMD EPYC, Intel Xeon).", "HSE06 levels in VASP, 4 runs (98 to 101 atoms): 197 to 298 s each on 16 vCPUs (AMD EPYC, Intel Xeon).", "r²SCAN optical spectrum in VASP, 4 runs (98 to 101 atoms): 548 to 742 s each on 16 vCPUs (AMD EPYC, Intel Xeon)."]}